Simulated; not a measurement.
{"formula": "MoP2O7", "space_group": "P2_1", "property": "electric field gradients and quadrupole couplings", "method": {"name": "r²SCAN+U (U = 2.7 eV on Mo)", "program": "dft", "known_error": "In our tests on 74 crystals, none a known magnet or with a U, 83 quadrupole couplings lay typically 10% from the measured ones, but small ones can be far off, and in four salts with nearly degenerate d orbitals Fe's Mössbauer splittings were mostly 1.6 to 3 times too large."}, "notes": ["The gradients are for atoms at rest. Vzz is the tensor's principal value of largest size. A coupling is the size of eQVzz/h, for the isotope's tabulated quadrupole moment Q (Stone, IAEA, INDC(NDS)-0833, 2021). A site's number counts its element's sites in the structure's order.", "The gradients are those of the magnetic state, whose order, uneven filling of the orbitals or slight distortion can give a site a gradient or an asymmetry that the structure's symmetry forbids. Where it makes a site's atoms differ, the largest is given. An NQR line leaves out the hyperfine field of that order, which would split it.", "The remaining notes are on the crystal's structure and ground state.", "The gap in r²SCAN+U may be too narrow, but a U on Mo or W can also open a gap in a crystal that is really a metal.", "r²SCAN+U can choose the wrong magnetic order, or give one to a crystal that really has none."], "caution": "The crystal's structure or ground state is in some doubt; see the notes after the results.", "values": {"sites": {"Mo": {"Vzz_1e21_V_per_m2": -12.6, "asymmetry": 0.08, "isotope": "95Mo", "quadrupole_coupling_size_MHz": 6.72, "highest_NQR_line_MHz": 2.01}, "P1": {"Vzz_1e21_V_per_m2": 4.85, "asymmetry": 0.56}, "P2": {"Vzz_1e21_V_per_m2": 4.67, "asymmetry": 0.46}, "O1": {"Vzz_1e21_V_per_m2": 10.5, "asymmetry": 0.12, "Vzz_axis": "towards a neighbouring P", "isotope": "17O", "quadrupole_coupling_size_MHz": 6.48, "highest_NQR_line_MHz": 1.94}, "O2": {"Vzz_1e21_V_per_m2": 10.0, "asymmetry": 0.11, "Vzz_axis": "towards a neighbouring P", "isotope": "17O", "quadrupole_coupling_size_MHz": 6.2, "highest_NQR_line_MHz": 1.86}, "O3": {"Vzz_1e21_V_per_m2": 10.8, "asymmetry": 0.14, "Vzz_axis": "towards a neighbouring P", "isotope": "17O", "quadrupole_coupling_size_MHz": 6.69, "highest_NQR_line_MHz": 2.0}, "O4": {"Vzz_1e21_V_per_m2": 9.7, "asymmetry": 0.32, "Vzz_axis": "at 15° to its shortest bond (to P)", "isotope": "17O", "quadrupole_coupling_size_MHz": 6.01, "highest_NQR_line_MHz": 1.77}, "O5": {"Vzz_1e21_V_per_m2": 13.2, "asymmetry": 0.43, "Vzz_axis": "at 26° to its shortest bond (to P)", "isotope": "17O", "quadrupole_coupling_size_MHz": 8.18, "highest_NQR_line_MHz": 2.37}, "O6": {"Vzz_1e21_V_per_m2": 9.73, "asymmetry": 0.09, "Vzz_axis": "at 13° to its shortest bond (to P)", "isotope": "17O", "quadrupole_coupling_size_MHz": 6.02, "highest_NQR_line_MHz": 1.8}, "O7": {"Vzz_1e21_V_per_m2": 9.64, "asymmetry": 0.13, "Vzz_axis": "towards a neighbouring P", "isotope": "17O", "quadrupole_coupling_size_MHz": 5.97, "highest_NQR_line_MHz": 1.78}}}, "structure": {"cell": {"a": 4.915, "b": 8.325, "c": 7.037, "beta": 106.54}, "sites": [["Mo", "2a", 0.2193, 0, 0.2286], ["P", "2a", 0.237, 0.7367, 0.6118], ["P", "2a", 0.3846, 0.3108, 0.0025], ["O", "2a", -0.0091, 0.6802, 0.685], ["O", "2a", 0.1466, 0.4336, 0.9622], ["O", "2a", 0.1379, 0.8386, 0.4303], ["O", "2a", 0.2856, 0.1396, 0.0042], ["O", "2a", 0.4243, 0.854, 0.7795], ["O", "2a", 0.4258, 0.5948, 0.5901], ["O", "2a", 0.4336, 0.827, 0.1401]], "relaxed_in": "r²SCAN+U (U = 2.7 eV on Mo)", "starting_structure": "a calculated one from the Alexandria database"}, "ground_state": {"method": "r²SCAN+U", "program": "dft", "energy_above_hull_meV_per_atom": 0, "magnetic_order": "ferromagnetic"}, "notes_on_the_results": {"notes": ["By Löwdin's projections, O1's p orbital along the axis of Vzz holds 1.54 electrons, and the two across it 1.78 each on average; O3's p orbital along the axis of Vzz holds 1.54 electrons, and the two across it 1.79 each on average; O5's p orbital along the axis of Vzz holds 1.48 electrons, and the two across it 1.80 each on average. These counts move charge from anions to cations, so they compare only between sites with like neighbours, and to about 0.03 electron. In our tests such counts followed large changes of a gradient, but not always those of about 10%.", "The remaining notes are on the crystal's structure and ground state.", "The electrons with a U may settle in several states, and this is the lowest that a search found in this cell."]}, "run_times": {"this_property": ["r²SCAN+U single point with electric field gradients (20 atoms, 160 k-points, spin-polarised): 42 s on 16 vCPUs (AMD EPYC).", "r²SCAN+U single point (20 atoms, 160 k-points, spin-polarised): 50 s on 16 vCPUs (AMD EPYC).", "Together these used 25 vCPU-minutes."]}}